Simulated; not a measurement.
{"formula": "LaCeAsO2", "space_group": "I4mm", "property": "relaxed structure and formation energy", "method": {"name": "r²SCAN", "program": "dft", "known_error": "On oxides and halides in our tests, it missed measured formation enthalpies by 0.07 eV per atom and volumes by 1% on average. Its competing phases and elements may have used any of our builds. Put on one zero, their energies agreed within 0.13 meV per atom in nine of ten, but about one magnetic run in fifty ended in another state."}, "notes": ["A learned potential took the relaxation's first steps, and DFT finished it. No distortion of lower symmetry was looked for, except any that an order of spins or orbitals brings, so the crystal may be unstable against one.", "The hull is built from a list of measured and predicted phases of these elements, in the same method. Most of those were relaxed by a learned potential and then loosely by DFT, which in a few left the potential's cell as it was.", "The formation energy is relative to double hcp La, fcc Ce, black As (not its usual form) and O₂ molecules.", "Our list of phases has no other structure of this formula, so none was compared."], "caution": "Some of these results are doubtful; see the notes after them.", "structure": {"cell": {"a": 3.912, "c": 12.587}, "sites": [["La", "2a", 0, 0, 0], ["Ce", "2a", 0, 0, 0.2974], ["As", "2a", 0, 0, 0.6544], ["O", "4b", 0, 0.5, 0.3907]], "relaxed_in": "r²SCAN", "before_relaxation": {"source": "a calculated one from the Alexandria database", "space_group": "I4mm", "cell": {"a": 3.927, "c": 12.639}, "sites": [["La", "2a", 0, 0, 0], ["Ce", "2a", 0, 0, 0.2985], ["As", "2a", 0, 0, 0.6547], ["O", "4b", 0, 0.5, 0.3918]]}}, "values": {"formation_energy_eV_per_atom": -2.972, "energy_above_hull_meV_per_atom": 25, "cohesive_energy_eV_per_atom": 6.26, "band_gap_eV": 0.29, "gap_is_direct": false, "least_direct_gap_eV": 0.34, "density_g_per_cm3": 6.66, "volume_Å3_per_atom": 19.26, "magnetic_order": "none", "dimensions_of_bonding": 3, "is_polar": true, "nearest_neighbours_Å": {"Ce–O": 2.28, "La–O": 2.39, "Ce–As": 3.3}, "neighbours": {"La": "4 O at 2.39 Å, 4 As at 3.38 Å and 5 Ce (1 at 3.74 and 4 at 3.76 Å) [LaO₄As₄ square antiprism]", "Ce": "4 O at 2.28 Å, 4 As at 3.30 Å and 5 La (1 at 3.74 and 4 at 3.76 Å) [CeO₄As₄ square antiprism]", "As": "4 Ce at 3.30 Å and 4 La at 3.38 Å", "O": "2 Ce at 2.28 Å and 2 La at 2.39 Å"}, "shortest_distances_of_other_pairs_Å": {"La–La": 3.91, "Ce–Ce": 3.91}, "lowest_mixture_of_other_formulas": [{"formula": "Ce7O12", "space_group": "R-3", "share_of_atoms": 0.422, "formation_energy_eV_per_atom": -3.749, "structure_is_from": "the Materials Project"}, {"formula": "La4As3O4", "space_group": "Amm2", "share_of_atoms": 0.244, "formation_energy_eV_per_atom": -2.764, "structure_is_by_analogy": true}, {"formula": "LaAs", "space_group": "Fm-3m", "share_of_atoms": 0.222, "formation_energy_eV_per_atom": -1.838, "structure_is_from": "the Materials Project"}, {"formula": "Ce2AsO2", "space_group": "I4/mmm", "share_of_atoms": 0.111, "formation_energy_eV_per_atom": -2.973, "structure_is_by_analogy": true}], "energy_above_that_mixture_meV_per_atom": 25}, "notes_on_the_results": {"notes": ["One compound that might be among its lowest competing phases, Ce₁₆O₂₇ (from the Materials Project, space group P1, with 86 atoms in its primitive cell), went uncalculated, so the energy above the hull may be too low.", "With a gap as narrow as this crystal's, r²SCAN can put the wrong valley lowest, as it does in Ge.", "Through its 4 As and 4 O, La shares faces with 4 La and 1 Ce, edges with 8 Ce, and corners with 4 La and 4 Ce. Through its 4 As and 4 O, Ce shares faces with 1 La and 4 Ce, edges with 8 La, and corners with 4 La and 4 Ce.", "No lower state came from starting with parallel or opposed spins.", "The band gap is indirect, from Γ to a point near k = (0.27, 0.27, 0). The least direct gap lies at Γ. Here k is in the reciprocal axes of the conventional cell.", "In r²SCAN, a gap as narrow as this crystal's is often half the real one, or less."]}, "run_times": {"relaxation_and_ground_state": ["The learned potential PET-MAD, first guess at the structure, which DFT may not use (5 atoms): 11 s on 4 vCPUs (AMD EPYC).", "r²SCAN single point, 11 runs: from 5 s (5 atoms, 128 k-points, light settings) to 19 s (10 atoms, 100 k-points, spin-polarised, light settings) on 4 vCPUs (Intel Xeon), summing to 2.0 min.", "r²SCAN relaxation (5 atoms, 243 k-points, 6 steps): 13 s on 4 vCPUs (Intel Xeon).", "r²SCAN single point with band energies, 2 runs (5 atoms, 243 k-points): 8 s (bands at 10 k-points) and 24 s (bands at 128 k-points) on 4 vCPUs (Intel Xeon).", "Together these used 12 vCPU-minutes."]}}